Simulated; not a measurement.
{"formula": "C6H12MnO14P2", "space_group": "P-1", "property": "refractive index and optical absorption", "method": {"name": "r²SCAN+U+rVV10 by independent particles, moved to HSE06's gap, without excitons, local fields, phonons or spin–orbit coupling", "program": "dft", "known_error": "We have no test on magnets, and in our tests on 54 other crystals with direct gaps over 1.2 eV, it missed the refractive index measured below the gap by 3% on average."}, "notes": ["In a magnet one shift for all transitions is crude, and those within an ion's own shell, which colour many such crystals, are missing. Local fields would lower the index and the absorption most for light polarised perpendicular to its chains.", "The onsets share the error of HSE06's gap. In our tests on eight chalcogenides of divalent manganese, HSE06 missed the measured gap by 0.3 eV on average, and was about 1 eV too narrow in the one oxide.", "Coordinates of k are in the reciprocal axes of the conventional cell.", "The remaining notes are on the crystal's structure and ground state.", "In our tests on oxides of divalent Mn or Ni, the gap in r²SCAN with a U was mostly too narrow, by up to 1.8 eV.", "r²SCAN+U+rVV10 can choose the wrong magnetic order, or give one to a crystal that really has none."], "caution": "The crystal's structure or ground state is in some doubt; see the notes after the results.", "structure": {"cell": {"a": 5.222, "b": 5.422, "c": 11.547, "alpha": 83.24, "beta": 87.37, "gamma": 85.91}, "sites": [["Mn", "1a", 0, 0, 0], ["H", "2i", -0.0074, 0.9456, 0.3948], ["H", "2i", 0.2537, 0.0189, 0.2847], ["H", "2i", 0.2404, 0.1786, 0.7821], ["H", "2i", 0.3988, 0.7876, 0.8269], ["H", "2i", 0.4451, 0.1478, 0.8794], ["H", "2i", 0.4898, 0.7134, 0.4881], ["C", "2i", 0.007, 0.6827, 0.6743], ["C", "2i", 0.0874, 0.0814, 0.3352], ["C", "2i", 0.2322, 0.5993, 0.6025], ["P", "2i", 0.2675, 0.4738, 0.138], ["O", "2i", 0.0848, 0.5122, 0.2536], ["O", "2i", 0.1644, 0.2846, 0.0732], ["O", "2i", 0.2853, 0.7373, 0.0817], ["O", "2i", 0.2979, 0.069, 0.8502], ["O", "2i", 0.2969, 0.3757, 0.6017], ["O", "2i", 0.3479, 0.7795, 0.5413], ["O", "2i", 0.4624, 0.6154, 0.8123]], "relaxed_in": "r²SCAN+U+rVV10 (U = 1.7 eV on Mn)", "starting_structure": "a measured one from the Crystallography Open Database"}, "values": {"refractive_index_at_long_wavelengths": 1.63, "electronic_permittivity": 2.66, "refractive_index_at_589_nm": 1.65, "refractive_index_at_589_nm_by_polarisation": {"at 36° from c": 1.53, "at 42° from a": 1.62, "at 19° from b": 1.79}, "birefringence_at_long_wavelengths": 0.235, "birefringence_at_589_nm": 0.262, "abbe_number": 40, "onset_of_direct_absorption_at_1_per_μm_eV": 4.98, "onset_above_band_gap_eV": 1.15, "onset_of_direct_absorption_at_10_per_μm_eV": 5.06, "direct_absorption_at_589_nm_per_μm": 0, "efficiency_of_an_ideal_solar_cell_0.5_μm_thick_by_direct_absorption_percent": 0.0}, "ground_state": {"method": "r²SCAN+U+rVV10", "program": "dft", "energy_above_hull_meV_per_atom": 132, "magnetic_order": "ferromagnetic", "kind_of_order_is_decided_in_this_method": false}, "notes_on_the_results": {"notes": ["Every transition is moved up by 1.16 eV, which makes the least direct gap 3.85 eV, as in HSE06. The band gap in HSE06 is 3.83 eV, and without a phonon or the flip of a spin nothing is absorbed between the two.", "The transition across r²SCAN+U+rVV10's least direct gap, at the zone-boundary point k = (0.5, 0, 0), is forbidden or nearly so: its Kane energy 2|p|²/m is under 0.01 eV. The first transition at that point whose mean Kane energy is 1 eV or more lies 1.24 eV higher.", "Direct absorption that is under 1 per μm, but can still matter in a thick piece, begins at the least direct gap of 3.85 eV.", "Some polarisation reaches 1 per μm at 4.39 eV, and each has done so by 5.35 eV. But they don't all reach it at once until 6.09 eV.", "Up to 11 eV, the mean ε₂, smoothed, has peaks of 2.0 at 5.3 eV, 1.3 at 7.3 eV, 1.5 at 8.7 eV and 1.9 at 10.6 eV.", "The remaining notes are on the crystal's structure and ground state.", "Its volume ends 6% smaller than in the measured structure from which it began. The calculation leaves out thermal and zero-point expansion.", "The magnetic order is undecided, since the lowest states are too close to rank with confidence."]}, "run_times": {"this_property": ["HSE06 single point with band energies (35 atoms, 24 k-points, bands at 4 k-points, spin-polarised): 57 s on 16 vCPUs (AMD EPYC).", "r²SCAN+U+rVV10 single point with independent-particle optics, 2 runs (35 atoms, 128 k-points, spin-polarised): 78 s (1 k-point for the optics, 54 empty bands) and 27 min (87 empty bands) on 16 vCPUs (AMD EPYC).", "Together these used 7.9 vCPU-hours."]}}